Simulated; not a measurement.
{"formula": "Li2AgPuBr8", "space_group": "P-1", "property": "magnetic ground state among collinear orders", "method": {"name": "r²SCAN+U (U = 1 eV on Pu)", "program": "dft", "known_error": "Our tests don't give its error for the magnetic order of a compound of Np or Pu, and it can choose the wrong order, or give one to a crystal that really has none."}, "notes": ["The moments are spins alone, and a site's is that within a sphere whose radius is about 0.4 of its atom's shortest bond.", "A label such as Br1 counts that element's sites, in the structure's order.", "The values with spin–orbit coupling rest on a further run, with no atom moved and the spins started along c. All the others leave it out. A small change in an actinide's spin doesn't show that the coupling matters little.", "The moments on plutonium are the spins alone, without the orbital moment, which opposes the spin and is usually as large or larger. The real moments on plutonium, and their order, may be quite different, or they may vanish. With five 5f electrons plutonium's real moment is about 1 μB at most, and with six it is zero, so a larger spin here doesn't mean a larger real moment."], "caution": "Some of these results are doubtful; see the notes after them.", "values": {"magnetic_order": "antiferromagnetic", "kind_of_order_is_decided_in_this_method": true, "net_moment_μB_per_formula_unit": 0.0, "site_moments_μB": {"Ag": [0.18, -0.18], "Pu": [4.05, -4.05], "Br1": [0.1, -0.1], "Br2": [0.04, -0.04], "Br3": [0.04, -0.04], "Br4": [0.06, -0.06]}, "with_spin_orbit": {"sizes_of_spin_moments_μB": {"Ag": 0.18, "Pu": 3.84}}, "without_it_on_the_same_k_points": {"sizes_of_spin_moments_μB": {"Ag": 0.19, "Pu": 4.05}}, "list_of_orders": [{"order": "the ground state's order (spins opposed in all of the Pu–Pu pairs at 6.70 Å, none at 6.96 Å and none at 8.01 Å)", "energy_meV_per_magnetic_atom": -13.3}, {"order": "spins opposed in none of the Pu–Pu pairs at 6.70 Å, all at 6.96 Å and none at 8.01 Å", "energy_meV_per_magnetic_atom": -13.2}, {"order": "spins opposed in none of the Pu–Pu pairs at 6.70 Å, all at 6.96 Å and all at 8.01 Å", "energy_meV_per_magnetic_atom": -0.3}, {"order": "parallel spins", "energy_meV_per_magnetic_atom": 0}]}, "structure": {"cell": {"a": 6.7, "b": 6.957, "c": 8.007, "alpha": 87.25, "beta": 87.97, "gamma": 78.2}, "sites": [["Li", "2i", 0.4517, 0.4456, 0.2476], ["Ag", "1a", 0, 0, 0], ["Pu", "1b", 0, 0, 0.5], ["Br", "2i", 0.1909, 0.1541, 0.7536], ["Br", "2i", 0.2511, 0.1555, 0.276], ["Br", "2i", 0.2599, 0.6377, 0.5165], ["Br", "2i", 0.299, 0.6817, 0.0034]], "relaxed_in": "r²SCAN+U (U = 1 eV on Pu)", "starting_structure": "a calculated one from the Alexandria database"}, "ground_state": {"method": "r²SCAN+U", "program": "dft", "energy_above_hull_meV_per_atom": 49}, "notes_on_the_results": {"notes": ["By their coarse meshes of k-points, the list's energies can be several meV off.", "Spins are opposed in all of the Pu–Pu pairs at 6.70 Å and in none at 6.96 Å. The spins form alternating (100) layers, 6.6 Å apart. With its spins parallel, the net moment is 3.99 μB per formula unit, which counts the spin outside the spheres too.", "This is the lowest state found from eight collinear starts. The list's distances and energies, per Pu, are from rougher runs with fewer k-points, on the structure relaxed from parallel spins. With the full k-points, and relaxed only where that promised a gain, this state lies 13.1 meV per Pu below parallel spins. Relaxing this order promised next to no gain, so its structure is the one to which the parallel start relaxed. The list leaves out further states, from +0.2 up.", "The electrons with a U may settle in several states, and this is the lowest that a search found in this cell."]}}